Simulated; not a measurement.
{"formula": "Zr3NbAl2", "space_group": "P-3m1", "property": "magnetic moments under pressure", "method": {"name": "r²SCAN, from cells of slightly less and more volume with the shape and atoms relaxed, at 0 K", "program": "dft", "known_error": "In our tests of r²SCAN on three strongly magnetic metals, the net moment's fall with pressure was within 12% of the measured one in two of them, but three times too small in YFe₂, and in 29 crystals whose d ln m/d ln V was 1 or more, another meta-GGA found no magnetic order in half, and typically differed by a factor of two in the rest."}, "caution": "The crystal's structure or ground state is in some doubt; see the notes after the results.", "values": {"log_moment_slope_with_log_volume": 5.76, "hydrostatic_bulk_modulus_GPa": 117}, "structure": {"cell": {"a": 4.86, "c": 5.769}, "sites": [["Zr", "1a", 0, 0, 0], ["Zr", "2d", "1/3", "2/3", 0.2709], ["Nb", "1b", 0, 0, 0.5], ["Al", "2d", "1/3", "2/3", 0.7604]], "relaxed_in": "r²SCAN", "starting_structure": "a guess, made by putting other elements into another crystal's structure, and relaxing or resizing it with learned potentials"}, "ground_state": {"method": "r²SCAN", "program": "dft", "energy_above_hull_meV_per_atom": 28, "magnetic_order": "antiferromagnetic"}, "notes_on_the_results": {"notes": ["With 2% less and more volume (steps of 0.02 in ln V), and the shape and atoms relaxed, in the same magnetic order, the pressure changes by +2.44 and −2.26 GPa, which is a bulk modulus of 117 GPa. Each 1% of volume changes a by 0.31% and c by 0.38%.", "The integral of the spin density's size, which is 0.13 μB per atom, changes by −11.91% when squeezed and by +11.12% when stretched, so d ln m/d ln V is 5.76.", "The remaining notes are on the crystal's structure and ground state.", "Only some starts reach its moments, and DFT often gives such a metal moments that the real one lacks, so this one's may not be real."]}, "run_times": {"this_property": ["r²SCAN relaxation in a fixed cell, 5 runs (12 atoms, 500 k-points, spin-polarised): from 19 s (1 step) to 48 s (4 steps) on 16 vCPUs (AMD EPYC), summing to 2.6 min."]}}